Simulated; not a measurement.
{"formula": "Mg2B2O5", "space_group": "P1", "property": "band gap", "method": {"name": "HSE06, without phonons or spin–orbit coupling, but for the values that name the coupling", "program": "dft"}, "notes": ["Coordinates of k are in the reciprocal axes of the conventional cell."], "structure": {"cell": {"a": 3.074, "b": 4.927, "c": 6.359, "alpha": 67.92, "beta": 86.48, "gamma": 87.74}, "sites": [["Mg", "1a", 0, 0, 0], ["Mg", "1a", 0.5034, 0.4881, 0.6033], ["B", "1a", 0.5772, 0.4275, 0.0997], ["B", "1a", 0.9459, 0.0459, 0.4913], ["O", "1a", 0.0179, 0.1818, 0.6368], ["O", "1a", 0.4704, 0.3196, 0.9408], ["O", "1a", 0.512, 0.7033, 0.093], ["O", "1a", 0.7994, 0.2089, 0.2742], ["O", "1a", 1.0007, 0.7581, 0.539]], "relaxed_in": "r²SCAN", "starting_structure": "a calculated one from the Alexandria database"}, "values": {"band_gap_eV": 6.52, "gap_type": "indirect", "valence_top_at": "zone-boundary point k = (0, 0, 0.5)", "conduction_bottom_at": "Γ", "least_direct_gap_eV": 6.91, "least_direct_gap_at": "Γ", "band_gap_with_spin_orbit_eV": 6.52}, "ground_state": {"method": "r²SCAN", "program": "dft", "energy_above_hull_meV_per_atom": 74, "band_gap_eV": 5.38, "magnetic_order": "none"}, "notes_on_the_results": {"notes": ["Spin–orbit coupling doesn't change the gap in r²SCAN on this structure, and so is taken not to change HSE06's.", "The remaining notes are on the crystal's structure and ground state.", "The crystal lies 74 meV per atom above another structure of this formula, a measured one (COD 2004240) in space group P2_1/c."], "on_the_method": {"known_error": "In our tests on 19 crystals other than halides to which it gave over 6 eV, HSE06 missed the measured gap, mostly an edge of absorption, by 0.65 eV on average, and was usually too narrow."}}, "run_times": {"this_property": ["HSE06 single point with band energies (9 atoms, 72 k-points, bands at 4 k-points): 8 s on 16 vCPUs (AMD EPYC).", "r²SCAN+SOC single point with band energies (9 atoms, 112 k-points, with a search for the band edges over many further k-points): 18 s on 16 vCPUs (Intel Xeon).", "Together these used 6.9 vCPU-minutes.", "Of these, the runs added for a study of the band edges with spin–orbit coupling (methods run: r²SCAN+SOC) used 4.8 vCPU-minutes.", "A calculation may also rest on runs that weren't added for it."]}}